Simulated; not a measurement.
{"formula": "PbVO3", "space_group": "Pm-3m", "property": "magnetic moments under pressure", "method": {"name": "r²SCAN+U (U = 1 eV on V), from cells of slightly less and more volume with the shape and atoms relaxed, at 0 K", "program": "dft", "known_error": "In our tests of r²SCAN on three strongly magnetic metals, the net moment's fall with pressure was within 12% of the measured one in two of them, but three times too small in YFe₂, and in 29 crystals whose d ln m/d ln V was 1 or more, another meta-GGA found no magnetic order in half, and typically differed by a factor of two in the rest."}, "notes": ["The values leave out spin–orbit coupling.", "The remaining notes are on the crystal's structure and ground state.", "A real form can lie above another if it is made at high pressure or temperature. DFT can also misrank two forms, as r²SCAN puts rutile above anatase, and hcp Co above bcc.", "r²SCAN+U can choose the wrong magnetic order, or give one to a crystal that really has none.", "A U can give moments to a compound with one d electron that really has none, as it does the metal SrVO₃, and VO₂, whose ions really pair."], "caution": "The crystal's structure or ground state is in some doubt; see the notes after the results.", "structure": {"cell": {"a": 3.877}, "sites": [["Pb", "1a", 0, 0, 0], ["V", "1b", 0.5, 0.5, 0.5], ["O", "3c", 0, 0.5, 0.5]], "relaxed_in": "r²SCAN+U (U = 1 eV on V)", "starting_structure": "a calculated one from the Materials Project"}, "values": {"log_moment_slope_with_log_volume": 0.93, "hydrostatic_bulk_modulus_GPa": 198}, "ground_state": {"method": "r²SCAN+U", "program": "dft", "energy_above_hull_meV_per_atom": 90, "magnetic_order": "ferromagnetic"}, "notes_on_the_results": {"notes": ["With 2% less and more volume (steps of 0.02 in ln V), and the shape and atoms relaxed, in the same magnetic order, the pressure changes by +4.14 and −3.78 GPa, which is a bulk modulus of 198 GPa.", "The integral of the spin density's size, which is 0.29 μB per atom, changes by −1.80% when squeezed and by +1.91% when stretched, so d ln m/d ln V is 0.93. The net moment doesn't change.", "The remaining notes are on the crystal's structure and ground state.", "Another structure of this formula, a measured one (COD 4000425) in space group P4mm, lies 75 meV per atom below the crystal.", "The V ions lie on a symmetry axis and, by a rough count from the net moment, may have their d level partly filled, and no run started from a Jahn–Teller distortion that alternates from ion to ion. So r²SCAN+U could have missed a gap that needs such a distortion, or an order of the orbitals or charges.", "The crystal comes out as a metal with its U, which suits insulators: a U favours moments, and an order of charges or orbitals that would open a gap can be missed."]}, "run_times": {"this_property": ["r²SCAN+U relaxation in a fixed cell, 3 runs (5 atoms, 1,458 k-points, spin-polarised, 1 step): 9 to 11 s each on 4 vCPUs (AMD EPYC), summing to 31 s."]}}